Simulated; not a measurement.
{"formula": "Hf3VRu2", "space_group": "P4/mmm", "property": "magnetocrystalline anisotropy and orbital moments", "method": {"name": "r²SCAN with spin–orbit coupling, in the projected form, by second variation, summed by tetrahedra", "program": "dft", "known_error": "On 20 ferromagnetic metals in our tests, given their measured structures and orders, it had the measured easy direction for 16 and the anisotropy constant within a factor of two for 10, but another order can reverse its sign. r²SCAN has no unique form for spins that can tilt. On 60 random magnets with small cells, in the DFT code but with smearing, older PAW data and coarser k-meshes, the spin–orbit part in its multicollinear form, which we trust less, differed from the projected form's by a median of 21%, and had the other sign for 6. In the projected form, second variation came within 10% of self-consistent runs for 56 of the 58 of those that had both."}, "notes": ["In the calculated order, spins are opposed in all of the V–V pairs at 3.26 Å and in none at 4.61 Å. The real crystal's pattern can be another.", "With so heavy an element, second variation can be a third off a self-consistent result.", "The anisotropy is for 0 K, and includes the dipolar energy. We haven't tested the orbital moments against measurements.", "The remaining notes are on the crystal's structure and ground state.", "r²SCAN can give a metal moments that are too large, or that the real one lacks, and can choose the wrong order."], "values": {"anisotropy_constant_MJ_per_m3": 0.94, "anisotropy_energy_meV_per_magnetic_atom": 0.61, "easy_axis": "c", "direction_is_clear_of_the_k_point_error": true, "orbital_moments_μB": {"spins along c": {"V": -0.099, "Ru": -0.002}, "spins along a": {"V": -0.108, "Ru": -0.002}}}, "structure": {"cell": {"a": 3.259, "c": 9.858}, "sites": [["Hf", "1a", 0, 0, 0], ["Hf", "2g", 0, 0, 0.3252], ["V", "1d", 0.5, 0.5, 0.5], ["Ru", "2h", 0.5, 0.5, 0.1638]], "relaxed_in": "r²SCAN", "starting_structure": "a calculated one from the Alexandria database"}, "ground_state": {"method": "r²SCAN", "program": "dft", "energy_above_hull_meV_per_atom": 0, "magnetic_order": "antiferromagnetic"}, "notes_on_the_results": {"notes": ["Spin–orbit coupling is added to the collinear state by second variation. In r²SCAN the spin moments within atomic spheres are V ±2.37, Ru ±0.04 μB.", "The easy axis is c. Spins at right angles to it, along a, cost 0.61 meV per magnetic atom more, so K = 0.94 MJ/m³, to within about 0.04 from the k-points and how they are summed.", "In meV per magnetic atom, the energy along a less that along c is made of +0.61 from spin–orbit coupling in second variation with smearing, −0.03 from removing the smearing and +0.03 from the dipolar fields between the atoms (without a sample's shape). Half the change in each element's spin–orbit energy is Hf +0.50, V −0.02, Ru +0.11. That splits what two elements cause together equally between them, and would add up to the first part if second order were exact.", "Orbital moments are means over a site's atoms, projected on orthogonalised (Löwdin) atomic orbitals, in second variation, and positive where parallel to the atom's spin.", "The dipolar part is summed over the spin density of the run without spin–orbit coupling. It leaves out each atom's field on itself, taking an atom to be all the points that lie nearest to it.", "In its projected form, r²SCAN sees the spin density only along the direction that is being tested, so a tilt of the spins away from that direction has no exchange field.", "The finest k-mesh has 1,944 points. The directions' energies are summed on it by tetrahedra, which have no smearing but converge more slowly with the k-mesh. The density, the spin and orbital moments and the elements' shares have a Gaussian smearing of 0.1 eV. The PAW data and the cutoff, of 495 eV, are the defaults of the DFT code."]}, "run_times": {"this_property": ["r²SCAN single point (12 atoms, 243 k-points, spin-polarised): 25 s on 4 vCPUs (Intel Xeon).", "NumPy and SciPy, dipolar sum over the spin density: 4 s on 4 vCPUs (Intel Xeon).", "r²SCAN single point with force-theorem magnetic anisotropy, continued from the converged state (12 atoms, 243 k-points, 1,944-point k-mesh for the non-self-consistent bands, spin-polarised): 4.7 min on 4 vCPUs (Intel Xeon).", "Together these used 21 vCPU-minutes."]}}